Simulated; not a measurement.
{"material": "amorphous Sb₅₆Se₄₄", "nominal_atomic_percent": {"Sb": 56.0, "Se": 44.0}, "how_its_cells_were_made": "A learned potential (a NEP) cooled 6 melts of about 100 atoms (starting temperature 1200 K) at 0.7 K/ps, under 0.3 GPa, and another, PET-MAD, annealed them. VASP, in r²SCAN+rVV10 without spin, then relaxed each glass's atoms and volume at 0 K. The melts were cooled under a load, which was chosen to bring six trial glasses near their measured densities. So fast a quench leaves more disorder than a real glass has, and the composition may really crystallise or unmix.", "cell": "Number 5 of 6. One cell's values scatter about the glass's.", "atoms_in_the_cell": {"Sb": 56, "Se": 44}, "structure": {"method": "A learned potential's quench, last relaxed in r²SCAN+rVV10 by our DFT code.", "cubic_cell_side_angstrom": 14.503, "positions_angstrom": {"Sb": [[7.45, 4.04, 6.69], [14.13, 13.79, 3.27], [3.69, 9.4, 2.6], [13.23, 6.52, 12.82], [8.96, 0.4, 0.62], [1.46, 9.16, 13.4], [11.58, 13.06, 12.23], [10.08, 3.57, 3.62], [3.44, 0.72, 3.21], [5.25, 2.39, 7.61], [6.66, 6.23, 2.17], [11.89, 1.32, 6.08], [10.45, 1.01, 8.64], [1.44, 5.22, 10.46], [8.32, 13.34, 3.02], [4.54, 11.25, 11.68], [4.09, 4.47, 13.8], [8.44, 8.49, 6.78], [2.15, 12.82, 4.31], [8.57, 3.21, 1.18], [5.64, 4.73, 10.25], [5.62, 0.39, 10.44], [11.86, 11.96, 0.91], [5.51, 11.57, 7.6], [12.9, 13.91, 9.87], [5.63, 10.98, 0.98], [9.36, 3.75, 8.9], [14.42, 8.7, 3.7], [2.23, 0.58, 0.2], [2.11, 0.07, 11.67], [10.84, 9.37, 12.37], [7.63, 10.98, 5.74], [5.09, 4.57, 3.92], [10.76, 7.49, 1.94], [5.77, 7.62, 5.92], [12.97, 3.59, 7.5], [9.93, 12.58, 6.27], [3.18, 4.44, 7.02], [9.26, 0.22, 11.5], [6.12, 2.29, 2.46], [12.17, 7.84, 8.84], [6.69, 13.88, 13.06], [12.04, 9.78, 6.71], [0.56, 11.69, 9.35], [8.07, 0.04, 7.28], [0.31, 10.47, 6.07], [8.02, 8.82, 9.6], [9.11, 11.05, 1.4], [14.26, 2.56, 2.27], [12.62, 0.96, 13.56], [2.24, 7.17, 4.52], [2.74, 5.34, 2.4], [1.97, 8.49, 7.46], [14.29, 5.37, 5.4], [1.65, 0.21, 6.48], [9.45, 5.44, 13.38]], "Se": [[8.24, 2.23, 4.96], [4.69, 0.63, 5.78], [10.55, 2.27, 12.51], [1.51, 10.18, 1.29], [2.17, 9.63, 9.78], [7.32, 2.3, 10.87], [1.12, 2.97, 0.08], [9.01, 5.95, 3.74], [10.78, 4.91, 6.97], [1.72, 2.62, 4.03], [5.56, 9.61, 9.4], [7.12, 11.38, 12.37], [10.05, 9.6, 3.33], [5.76, 12.79, 2.9], [12.5, 7.25, 5.07], [14.38, 1.28, 11.04], [1.55, 3.26, 8.72], [12.35, 9.21, 0.02], [4.16, 12.63, 14.09], [10.49, 6.92, 11.42], [6.56, 8.46, 3.52], [10.99, 11.58, 8.46], [0.14, 13.55, 0.62], [4.25, 9.8, 6.04], [11.79, 5.02, 0.01], [11.4, 0.3, 1.49], [3.23, 3.4, 11.61], [2.44, 13.37, 8.6], [5.18, 2.19, 14.43], [13.57, 13.86, 6.4], [12.65, 11.65, 3.37], [7.34, 13.15, 9.38], [13.47, 4.93, 2.89], [12.95, 9.49, 10.75], [7.65, 6.22, 9.22], [1.2, 6.58, 13.89], [14.47, 6.76, 8.26], [4.01, 6.31, 8.58], [4.09, 7.29, 1.1], [4.06, 9.02, 12.93], [8.83, 7.7, 0.17], [1.12, 12.2, 11.92], [13.65, 4.41, 11.35], [6.0, 5.84, 12.52]]}}, "density": {"method": "The volume that VASP's r²SCAN+rVV10 gave after the learned potential's quench.", "known_error": "It was about 4% under the measured density in 32 chalcogenide glasses and films.", "g_per_cm3": 5.6}, "thermal_conductivity": {"method": "Calculated by the harmonic theory of Allen and Feldman, in r²SCAN+rVV10 without spin, by our plane-wave PAW DFT code. That relaxed the cell's atoms again at its volume, to 0.003 eV/Å, and found its force constants by perturbation theory, at 300 eV and Γ. They were interpolated to 4×4×4 wavevectors. The long-ranged forces of the Born charges are left out in this cell, where the filled and empty levels at that k-point, which may be a defect's, lie within 0.5 eV, and the levels there are smeared by 0.05 eV. A mode's diffusivity sums its couplings to the others by the heat flux, and we gave that sum's delta function a Gaussian's standard deviation of 0.32 meV, which is four spacings of the lower half of the modes. The modes have Bose–Einstein statistics, and the structure is frozen at every temperature. Anharmonicity, the long free paths of sound waves, any electrons' heat and a film's interfaces are left out.", "known_error": "It usually reads low, and it failed its check on changes. For about 35 chalcogenide glasses and films at room temperature, it gave a median of about 0.75 of the measured value, and 0.6 to 1.15 for eight in ten. Most bulk selenides read about 0.7, as did Ge₂Sb₂Te₅, the best-measured film, while one laboratory's films and two Te-rich glasses mostly read high. It followed the changes among bulk Ge–Ga–Se glasses, but among like tellurides it did worse than assuming none. Other temperatures are unchecked, and many such glasses soften or crystallise below 600 K.", "cautions": ["Some of these results are doubtful; see the notes after them."], "at_300_k_w_per_m_k": 0.178, "along_x_y_and_z_at_300_k_w_per_m_k": [0.19, 0.17, 0.174], "by_temperature_w_per_m_k": {"100 K": 0.163, "150 K": 0.172, "200 K": 0.175, "250 K": 0.177, "300 K": 0.178, "400 K": 0.179, "500 K": 0.179, "600 K": 0.18}, "notes_on_the_results": {"cautions": ["In this cell, some interpolated modes away from Γ are imaginary, and are left out."]}}, "run_times": ["r²SCAN+rVV10 relaxation, perturbation theory and Allen–Feldman sums in our DFT code (100 atoms): 1,054 s on 16 vCPUs (AMD EPYC)."]}